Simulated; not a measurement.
{"material": "amorphous SiO₂/largely crystalline HfO₂ with an oxide layer of 75% Po and 25% La", "family": "dipole layers between amorphous silica and largely crystalline hafnia", "design": {"dopant": "La", "codopant": "Po", "share": 75}, "added_cations_1e14_per_cm2": {"La": 1.81, "Po": 5.44}, "method": "Learned potentials made this structure. NEP89 quenched the two films, and PET-MAD relaxed them, and then, with every mass set to 25 u, melted the middle of the stack at 5000 K, held it at 3200 K for 4.5 ps, cooled it to 1400 K in 9 ps and then to 100 K, and relaxed it. r²SCAN at 500 eV (PAW, Γ point, dipole correction) then relaxed it for up to 12 steps, towards 0.12 eV/Å. Atoms tagged 0 stayed where the potentials put them, and those tagged 2 moved as one body. The undoped stacks' and crystalline oxides' values were calculated beforehand in the DFT code, with the same PAW files. A threshold shift is the vacuum step of a blank, which is the same stack with a layer of HfO₂, less this stack's.", "check_against_measurements": "This method missed its check: for six elements, differences between mean shifts were 0.32 V off, where 0.25 was allowed and predicting no change gives 0.44. That supports a large change's direction, and not its size. The other quantities are unchecked. No measured shift was compared for Po.", "limits": "There is no silicon channel, gate metal or fixed charge, and the layer was put at the interface by hand. The potentials have no explicit long-range electrostatics. PET-MAD's energies favour large dipoles more than r²SCAN's do, so it probably exaggerates differences between layers. The slab's free faces can set its gap. The melt's height is fixed by an assumed volume for each oxide, which the added thickness mostly repeats.", "note": "This is one small glass. Its step scatters from glass to glass by 0.6 to 1.2 V, depending on the layer, so only the mean of many is a prediction. A state's shares are as the DFT code divides it among the atoms, and another division would give other shares.", "zero_of_the_shifts": "The blank only adds HfO₂ to HfO₂, which should shift nothing, yet its vacuum step lies 0.26 ± 0.05 V from that of the stack with no layer, for an unknown cause. So the zero of these shifts is unsure by about that much, and those from the blank were mostly more negative than the measured ones.", "threshold_shift_of_all_cells_V": {"mean": -0.697, "standard_error": 0.066, "cells": 127, "mean_from_the_stack_with_no_layer": -0.438}, "r2SCAN": {"vacuum_step_hafnia_less_silica_eV": -0.672, "slab_gap_eV": 2.841, "highest_filled_state_shares": {"O": 0.86, "Si": 0.0, "Hf": 0.04, "Po": 0.1, "La": 0.0}, "lowest_empty_state_shares": {"O": 0.47, "Si": 0.01, "Hf": 0.02, "Po": 0.5, "La": 0.01}, "threshold_shift_V": -0.326, "largest_force_left_eV_per_angstrom": 1.211, "dopants": {"La": {"effective_coordination_number": 5.77, "oxygen_bond_angstrom": 2.435, "share_of_its_oxygens_on_Si": 0.36, "share_of_its_oxygens_on_Hf": 0.45}, "Po": {"effective_coordination_number": 3.99, "oxygen_bond_angstrom": 2.126, "share_of_its_oxygens_on_Si": 0.25, "share_of_its_oxygens_on_Hf": 0.55}}, "Si_O_Si_bridges": 42, "oxygens_on_one_Si": 12, "O_O_bonds": 0}, "structure_from_the_learned_potentials": {"cell_angstrom": [10.5, 10.5, 30.0], "elements": "O O Si Si Si Si O Si O O O Si O O O O O O O O Si Si Si Si O O O O O O O Si O O O O O O Si O Si O O O Si Si Si Si O O Si Si Si O O O Si O O O O O O Si Si Si O O O O O O Hf O O O Hf O Hf O O Hf Hf O Hf O O O O Hf O Hf Hf O O O O O O O O O O O O O O O O Hf O O Hf Hf O Hf O O O O Hf Hf Hf O Hf Hf Hf Hf O O O O O O Hf O O O O Hf Hf O O Hf O O O Po La Po Po O O O O Po O Po O Po O La O O O O O", "tags": "01000011111001110101001001000010001001101101101111101111101100010011000011211122222122212221112211222121211111121222211212121221121122211211212111111111111111111111111", "positions_angstrom": [[1.488, 1.186, 7.136], [3.487, 1.524, 9.889], [5.208, 3.607, 6.48], [2.001, 6.512, 8.701], [0.108, 1.765, 7.83], [2.524, 10.424, 6.91], [8.874, 2.952, 11.488], [7.239, 2.994, 14.594], [3.357, 3.566, 11.621], [2.516, 7.464, 14.742], [6.81, 3.176, 13.013], [10.142, 4.735, 8.13], [2.964, 9.984, 8.429], [0.868, 8.357, 12.136], [4.596, 9.747, 10.591], [9.283, 9.934, 16.881], [0.076, 7.246, 5.336], [10.007, 5.716, 14.103], [6.92, 10.474, 6.348], [9.071, 7.623, 20.006], [5.449, 0.636, 6.682], [6.545, 5.991, 6.621], [3.932, 5.089, 11.703], [3.738, 6.014, 6.345], [5.057, 3.62, 8.096], [6.613, 3.95, 10.345], [7.717, 6.801, 5.865], [5.443, 2.107, 6.003], [2.614, 6.814, 5.512], [1.752, 9.341, 5.978], [2.013, 7.317, 10.058], [5.653, 4.68, 9.159], [9.348, 0.839, 7.321], [1.266, 7.563, 7.704], [9.448, 9.604, 10.717], [9.539, 5.99, 7.309], [3.376, 6.123, 7.93], [5.632, 9.801, 13.271], [9.361, 6.106, 12.654], [9.103, 8.836, 6.451], [5.55, 10.404, 11.794], [0.12, 1.937, 9.463], [10.342, 3.314, 7.35], [7.816, 4.401, 15.167], [7.502, 3.864, 11.735], [9.23, 7.217, 6.265], [3.494, 1.966, 11.454], [9.213, 6.277, 19.1], [4.57, 5.383, 10.22], [9.113, 4.129, 9.268], [9.192, 2.618, 9.942], [4.172, 0.146, 9.307], [1.356, 6.944, 11.474], [8.036, 5.319, 12.194], [8.894, 7.665, 12.572], [5.153, 8.505, 15.479], [9.802, 8.952, 12.186], [7.96, 9.428, 8.545], [4.944, 1.417, 11.967], [8.192, 1.371, 9.6], [6.523, 4.466, 6.054], [3.907, 4.44, 5.917], [3.986, 0.092, 6.162], [8.142, 10.269, 9.972], [1.427, 7.761, 6.088], [8.323, 10.082, 7.119], [4.674, 5.351, 13.106], [0.929, 3.248, 14.431], [5.176, 6.732, 6.154], [1.083, 5.178, 8.741], [6.45, 5.825, 8.272], [5.37, 0.556, 8.302], [5.946, 1.033, 19.307], [3.854, 7.684, 18.852], [7.52, 4.226, 22.842], [6.214, 7.577, 17.684], [4.82, 9.084, 17.44], [7.812, 5.429, 19.273], [7.521, 8.007, 24.22], [0.526, 6.761, 22.639], [4.021, 4.232, 22.851], [5.772, 5.343, 23.125], [4.019, 8.01, 24.226], [7.542, 10.249, 19.277], [5.771, 0.099, 23.133], [0.521, 4.231, 22.851], [9.271, 1.461, 24.613], [3.11, 9.738, 16.507], [2.27, 1.466, 24.62], [4.021, 2.762, 24.244], [5.771, 1.463, 24.611], [7.596, 8.931, 20.684], [5.597, 6.229, 19.076], [2.222, 5.022, 21.02], [2.271, 9.158, 24.657], [2.271, 3.911, 24.664], [0.732, 0.259, 18.974], [5.965, 0.189, 17.252], [9.267, 3.907, 24.662], [0.524, 9.485, 22.841], [4.013, 1.513, 22.658], [4.034, 10.353, 19.027], [2.269, 6.716, 24.604], [1.45, 0.134, 14.729], [7.519, 1.509, 22.656], [9.582, 2.509, 20.078], [9.154, 6.609, 17.473], [4.408, 2.469, 18.702], [2.593, 6.061, 12.053], [2.146, 6.526, 19.374], [9.395, 9.974, 21.089], [4.009, 6.761, 22.64], [3.998, 9.02, 20.612], [0.523, 8.008, 24.225], [5.773, 9.154, 24.652], [2.271, 0.104, 23.138], [7.521, 9.481, 22.834], [2.144, 2.728, 19.888], [1.314, 5.444, 16.22], [4.019, 9.486, 22.841], [4.765, 3.415, 16.822], [0.521, 2.762, 24.245], [4.023, 3.655, 20.46], [9.272, 6.711, 24.593], [0.48, 3.846, 20.675], [9.271, 5.342, 23.125], [2.27, 5.348, 23.129], [0.664, 9.232, 20.379], [9.222, 4.69, 21.182], [5.774, 3.908, 24.663], [2.998, 2.49, 16.651], [5.956, 4.868, 17.584], [5.769, 6.714, 24.591], [0.523, 1.513, 22.658], [7.521, 2.76, 24.241], [5.742, 5.018, 20.847], [5.705, 10.302, 21.047], [9.27, 9.152, 24.651], [5.752, 2.565, 20.793], [7.503, 3.708, 20.443], [9.272, 0.098, 23.134], [3.78, 5.143, 19.066], [7.519, 6.755, 22.637], [2.402, 1.553, 18.245], [8.299, 8.027, 15.373], [0.895, 8.0, 18.656], [8.359, 1.823, 14.772], [10.221, 4.254, 15.705], [6.577, 6.355, 15.728], [0.541, 1.305, 13.45], [9.47, 1.266, 18.374], [9.597, 10.05, 13.339], [0.058, 5.97, 11.528], [5.858, 7.853, 20.436], [0.5, 2.387, 17.523], [10.086, 8.166, 16.403], [2.311, 10.26, 21.038], [2.739, 5.432, 14.527], [5.9, 2.565, 15.434], [3.388, 9.331, 14.544], [2.303, 1.242, 12.294], [7.318, 10.193, 15.127], [4.219, 5.16, 15.851], [7.33, 2.49, 18.835], [2.224, 7.813, 20.834], [7.005, 10.22, 11.104], [0.196, 5.446, 19.3]]}, "structure_after_r2SCAN": {"cell_angstrom": [10.5, 10.5, 30.0], "elements": "O O Si Si Si Si O Si O O O Si O O O O O O O O Si Si Si Si O O O O O O O Si O O O O O O Si O Si O O O Si Si Si Si O O Si Si Si O O O Si O O O O O O Si Si Si O O O O O O Hf O O O Hf O Hf O O Hf Hf O Hf O O O O Hf O Hf Hf O O O O O O O O O O O O O O O O Hf O O Hf Hf O Hf O O O O Hf Hf Hf O Hf Hf Hf Hf O O O O O O Hf O O O O Hf Hf O O Hf O O O Po La Po Po O O O O Po O Po O Po O La O O O O O", "tags": "01000011111001110101001001000010001001101101101111101111101100010011000011211122222122212221112211222121211111121222211212121221121122211211212111111111111111111111111", "positions_angstrom": [[1.488, 1.186, 7.136], [3.495, 1.478, 10.019], [5.208, 3.607, 6.48], [2.001, 6.512, 8.701], [0.108, 1.765, 7.83], [2.524, 10.424, 6.91], [8.932, 2.957, 11.468], [7.216, 2.578, 14.373], [3.628, 3.559, 11.842], [1.872, 7.385, 14.769], [6.815, 3.084, 12.864], [10.142, 4.735, 8.13], [2.964, 9.984, 8.429], [1.068, 8.301, 12.084], [4.61, 9.631, 10.479], [9.024, 9.501, 16.431], [0.076, 7.246, 5.336], [9.96, 5.845, 14.245], [6.92, 10.474, 6.348], [8.861, 6.879, 19.548], [5.449, 0.636, 6.682], [6.545, 5.991, 6.621], [4.231, 5.107, 11.752], [3.738, 6.014, 6.345], [5.057, 3.62, 8.096], [6.671, 3.992, 10.315], [7.717, 6.801, 5.865], [5.443, 2.107, 6.003], [2.614, 6.814, 5.512], [1.752, 9.341, 5.978], [2.122, 7.198, 10.104], [5.653, 4.68, 9.159], [9.348, 0.839, 7.321], [1.266, 7.563, 7.704], [9.557, 9.654, 10.653], [9.539, 5.99, 7.309], [3.376, 6.123, 7.93], [5.402, 9.446, 13.135], [9.509, 6.084, 12.698], [9.103, 8.836, 6.451], [5.514, 10.183, 11.737], [0.105, 1.916, 9.459], [10.342, 3.314, 7.35], [7.944, 3.88, 15.043], [7.558, 3.881, 11.695], [9.23, 7.217, 6.265], [3.59, 1.938, 11.605], [9.025, 5.528, 18.703], [4.528, 5.327, 10.14], [9.117, 4.118, 9.26], [9.186, 2.6, 9.924], [4.172, 0.146, 9.307], [1.604, 6.834, 11.571], [8.187, 5.261, 12.26], [9.06, 7.597, 12.267], [4.523, 7.873, 14.991], [9.998, 8.891, 12.038], [7.96, 9.428, 8.545], [5.024, 1.234, 12.007], [8.153, 1.357, 9.641], [6.523, 4.466, 6.054], [3.907, 4.44, 5.917], [3.986, 0.092, 6.162], [8.168, 10.244, 9.984], [1.427, 7.761, 6.088], [8.323, 10.082, 7.119], [5.397, 5.457, 12.761], [0.391, 3.276, 14.418], [5.176, 6.732, 6.154], [1.083, 5.178, 8.741], [6.45, 5.825, 8.272], [5.37, 0.556, 8.302], [5.721, 0.313, 18.686], [3.765, 6.824, 18.198], [7.456, 3.598, 22.19], [6.119, 6.982, 17.057], [4.709, 8.374, 16.943], [7.657, 4.593, 18.61], [7.457, 7.379, 23.569], [0.461, 6.132, 21.988], [3.956, 3.604, 22.2], [5.707, 4.714, 22.474], [3.955, 7.382, 23.575], [7.375, 9.489, 18.614], [5.707, -0.53, 22.482], [0.456, 3.603, 22.2], [9.206, 0.833, 23.962], [3.02, 9.671, 16.274], [2.205, 0.838, 23.97], [3.956, 2.134, 23.593], [5.707, 0.835, 23.96], [7.46, 8.251, 20.136], [5.537, 5.512, 18.386], [2.165, 4.341, 20.322], [2.207, 8.53, 24.006], [2.206, 3.282, 24.013], [0.694, -0.344, 18.284], [5.83, -0.49, 16.657], [9.203, 3.278, 24.011], [0.459, 8.857, 22.19], [3.949, 0.885, 22.007], [4.16, 9.395, 18.595], [2.205, 6.088, 23.953], [1.25, 0.381, 15.054], [7.455, 0.88, 22.004], [9.34, 1.931, 19.763], [8.972, 6.018, 17.068], [4.155, 1.618, 17.884], [2.933, 6.127, 12.212], [1.97, 5.844, 18.564], [9.333, 9.44, 20.322], [3.944, 6.133, 21.989], [3.946, 8.137, 20.121], [0.458, 7.38, 23.574], [5.708, 8.526, 24.001], [2.206, -0.524, 22.487], [7.456, 8.853, 22.183], [1.882, 2.138, 19.005], [1.251, 5.151, 16.474], [3.955, 8.857, 22.19], [4.428, 3.037, 16.333], [0.456, 2.133, 23.594], [3.817, 2.914, 19.709], [9.208, 6.083, 23.942], [0.376, 3.144, 20.059], [9.206, 4.714, 22.474], [2.206, 4.72, 22.478], [0.692, 8.655, 19.719], [9.126, 4.308, 20.478], [5.71, 3.28, 24.012], [2.584, 2.45, 15.928], [5.861, 4.388, 16.764], [5.705, 6.086, 23.94], [0.458, 0.885, 22.007], [7.456, 2.131, 23.59], [5.62, 4.324, 20.184], [5.716, 9.609, 20.467], [9.205, 8.523, 24.0], [5.552, 1.88, 20.054], [7.408, 2.964, 19.886], [9.208, -0.53, 22.483], [3.778, 4.251, 18.261], [7.455, 6.127, 21.986], [1.969, 1.045, 17.125], [7.954, 7.562, 14.885], [0.744, 7.384, 18.081], [8.279, 1.372, 14.39], [9.888, 3.763, 16.118], [6.215, 5.821, 14.844], [0.4, 1.296, 13.534], [9.157, 0.353, 18.131], [9.835, 9.863, 13.292], [0.366, 5.793, 11.76], [5.795, 7.137, 19.797], [-0.065, 1.918, 16.935], [9.743, 7.582, 15.961], [2.307, 9.581, 20.426], [2.058, 5.232, 14.623], [5.78, 2.188, 15.062], [2.993, 9.066, 14.355], [2.361, 1.338, 12.522], [7.191, 9.817, 14.735], [3.877, 4.902, 15.354], [7.291, 1.707, 18.265], [2.141, 7.092, 20.117], [7.04, 10.071, 11.14], [0.024, 4.696, 18.634]]}, "run_times": ["melt and quench of 2 cells with the learned potential PET-MAD, 64 runs (167 atoms): 2,121 to 5,614 s each on 4 vCPUs (AMD EPYC, Intel Xeon).", "r²SCAN relaxation, 128 runs (167 atoms): 525 to 2,650 s each on 16 vCPUs (AMD EPYC, Intel Xeon).", "HSE06 single point, 4 runs (167 atoms): 605 to 1,013 s each on 16 vCPUs (AMD EPYC)."]}